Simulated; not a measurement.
{"formula": "CuGeAsS", "space_group": "R3m", "property": "point defect", "of": {"defect": "As vacancy"}, "method": {"name": "HSE06 supercell at one k-point, with the atoms held where r²SCAN left them after a search in PBEsol, and corrected for its size", "program": "VASP 6.6.1, with our DFT code for the band gap and the permittivities, and pydefect 0.10.1 for the correction", "known_error": "Seven anion vacancies' levels were 0.5 eV from measured ones on average; those tests had no host whose gap r²SCAN closes."}, "notes": ["Charges from +3 to −3 were calculated, in a supercell of 48 atoms whose images lie 10.2 Å apart. There, at one mean-value k-point, away from Γ, VASP relaxed 16 defect structures with PBEsol, and then, with r²SCAN, the best at each charge that the defect held. A relaxation stops, often at its first step in the second functional, once it is predicted to gain under 4 meV more in the first or 8 meV in the second, and that gain is counted. One that runs out of steps may have up to 50 meV left. The size correction (after Kumagai and Oba) uses a static permittivity of 11.7 to 11.8 by axis, from our DFT code's perturbation theory with r²SCAN. That functional gives this crystal next to no gap, so the permittivity is a rough one, from a coarse k-mesh that avoids the points of high symmetry, and with the response to a field in HSE06.", "The remaining notes are on the crystal's structure and ground state.", "r²SCAN puts Cu's and Ag's filled d levels too high, so such a compound's gap is typically 0.6 to 1.1 eV too narrow, and can close."], "caution": "Some of these results are doubtful; see the notes after them.", "structure": {"cell": {"a": 3.843, "c": 18.811}, "sites": [["Cu", "3a", 0, 0, 0], ["Ge", "3a", 0, 0, 0.4823], ["As", "3a", 0, 0, 0.8728], ["S", "3a", 0, 0, 0.3642]], "relaxed_in": "r²SCAN", "starting_structure": "a calculated one from the Alexandria database"}, "values": {"host_band_gap_eV": 0.39, "stable_charges": null, "transition_levels": [{"charges": "0/-1", "above_valence_band_eV": null, "below_conduction_band_eV": null}, {"charges": "-1/-2", "above_valence_band_eV": null, "below_conduction_band_eV": null}]}, "ground_state": {"method": "r²SCAN", "program": "our DFT code", "energy_above_hull_meV_per_atom": 0, "magnetic_order": "none"}, "notes_on_the_results": {"notes": ["VASP then ran HSE06 on two of the defect's structures and on the perfect cell, with the atoms held. Those are the states that were stable in r²SCAN or might become so, and the hybrid hasn't tested any other charge. The valence-band top is the perfect cell's highest level, moved by r²SCAN's step from its k-point to the true top, and the gap of 0.4 eV is HSE06's by our DFT code.", "As the Fermi level rises through the gap, the defect's charge seems to go from 0 to −1, then −2. (0/−1) isn't settled: at a charge of 0, a further hole may well be held like the one before it, but this method can't show by how much. (−1/−2) isn't settled: at a charge of −1, a further hole may well be held like the one before it, but this method can't show by how much. It isn't known whether the defect can turn positive.", "Counting from the valence-band top, the study from r²SCAN's energies, in the same gap, has (0/−1) not settled; (−1/−2) not settled; (−2/−3) not settled. Not all of that study's levels are settled.", "At a charge of −2, with one unpaired electron, its nearest Cu (at first 2.39 Å away) moves about 0.4 Å outwards, and its 3 nearest Ge (at first 2.47 Å away) move about 0.45 Å inwards.", "At a charge of −2 a carrier has a wide orbital, which in so small a cell gains up to 0.14 eV too much by exchange with itself, so it may be bound that much less.", "The study in r²SCAN has this doubt. The charge +1 would be stable if its energy weren't taken to move with the valence-band top from r²SCAN to HSE06. In our runs HSE06 gave about two thirds of such defects a positive charge, so any level near that band may be wrong, and +1 may be stable.", "The study in r²SCAN has these doubts, which the hybrid hasn't tested. With the Fermi level at the valence-band top, S on As's site and a distant vacancy of S together cost 0.7 eV less, so there this vacancy may turn into such a pair.", "In r²SCAN the crystal's bands meet or nearly do, so its step to the valence-band top is rough."]}, "run_times": {"this_property": ["Our DFT code, r²SCAN single point, 2 runs (4 atoms): 3 s (108 k-points) and 12 s (2,916 k-points) on 4 vCPUs (AMD EPYC).", "Our DFT code, HSE06 single point with band energies, 3 runs (4 atoms, 196 k-points): from 29 s to 47 s (both of those: bands at 3 k-points) on 16 vCPUs (AMD EPYC), summing to 1.9 min.", "Our DFT code, HSE06 single point (4 atoms, 196 k-points): 29 s on 16 vCPUs (AMD EPYC).", "Our DFT code, r²SCAN single point with band energies (4 atoms, 256 k-points, bands at 4 k-points): 7 s on 4 vCPUs (AMD EPYC).", "Our DFT code, r²SCAN DFPT permittivity and Born charges with their ground state, stopped by an error (4 atoms, 108 k-points): 5 s on 16 vCPUs (AMD EPYC).", "Our DFT code, HSE06 DFPT permittivity and Born charges with their ground state (4 atoms, 108 k-points): 8.4 min on 16 vCPUs (AMD EPYC).", "Our DFT code, r²SCAN DFPT Γ-point phonons with their ground state (4 atoms, 108 k-points): 3.8 min on 4 vCPUs (AMD EPYC).", "pydefect, finite-size charge corrections, 18 runs: 1 to 2 s each on 4 vCPUs, summing to 35 s.", "Its runs, timed or not, include those on the perfect crystal, and the semilocal search for the defect's structures."]}}